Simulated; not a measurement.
{"formula": "CeAgTeS", "space_group": "R-3m", "property": "Bader charges", "method": {"name": "r²SCAN+rVV10, with Bader's analysis of the density", "program": "our DFT code", "known_error": "In our tests on over 100 crystals, our DFT code's and VASP's mean charges of an element differed by 0.01 e in the median, and by about 0.3 e at most, in perchlorates, where our DFT code's match a calculation with all the electrons."}, "notes": ["A Bader charge is not an oxidation state: in a salt it's usually smaller, and in an alloy it also counts how the atoms share the space.", "Our own script averages the atoms' charges, and gives any maximum of the density on a bond between two like atoms of a non-metal or metalloid to those atoms.", "The values leave out spin–orbit coupling.", "The remaining notes are on the crystal's structure and ground state.", "r²SCAN leaves the 4f electron of trivalent Ce at the Fermi level, which can make an insulator a metal. A partly filled 4f shell has several states in r²SCAN, and a calculation can end in one that is up to 0.1 eV per atom above the lowest.", "Beside the open 4f shell of trivalent Ce, Eu or Yb, the gap in r²SCAN+rVV10 usually opens at the 4f levels, and was 4 to 8 times too narrow in our tests on five oxides.", "r²SCAN+rVV10 can choose the wrong magnetic order, or give one to a crystal that really has none."], "caution": "The crystal's structure or ground state is in some doubt; see the notes after the results.", "structure": {"cell": {"a": 4.637, "c": 34.964}, "sites": [["Ag", "6c", 0, 0, 0.1922], ["Ce", "6c", 0, 0, 0.3856], ["Te", "6c", 0, 0, 0.1107], ["S", "6c", 0, 0, 0.3033]], "relaxed_in": "r²SCAN+rVV10", "starting_structure": "a calculated one from the Alexandria database"}, "values": {"mean_charges_e": {"Ag": 0.19, "Ce": 1.82, "Te": -0.78, "S": -1.23}, "mean_basin_volumes_Å3": {"Ag": 22.6, "Ce": 21.2, "Te": 35.9, "S": 28.9}}, "ground_state": {"method": "r²SCAN+rVV10", "program": "our DFT code", "energy_above_hull_meV_per_atom": 12, "magnetic_order": "ferromagnetic", "kind_of_order_is_decided_in_this_method": false}, "notes_on_the_results": {"notes": ["The remaining notes are on the crystal's structure and ground state.", "The magnetic order is undecided, since the lowest states are too close to rank with confidence."]}, "run_times": {"this_property": ["Our DFT code, r²SCAN+rVV10 single point with Bader charges (8 atoms, 242 k-points, spin-polarised): 2.4 min on 4 vCPUs (Intel Xeon)."]}}